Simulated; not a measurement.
{"formula": "Cs2KAlBi2", "space_group": "Ibam", "property": "refractive index and optical absorption", "method": {"name": "r²SCAN with spin–orbit coupling, by independent particles, with the shift that would give HSE06's gap without the coupling, and without excitons, local fields or phonons", "program": "dft", "known_error": "In our tests it missed 15 measured gaps of compounds of Tl, Pb or Bi by 0.4 eV on average, mostly too low, and eight refractive indices were 4% too high."}, "notes": ["Each transition is smeared by 0.1 eV, which limits how well an onset is placed.", "The remaining notes are on the crystal's structure and ground state.", "The ground state's two gaps alone don't show whether spin–orbit coupling has inverted the bands.", "Without spin–orbit coupling, the gap in r²SCAN+rVV10 of a compound of Pb, Bi or Po can be far wider than the real one, as it is in PbTe and Bi₂Te₃.", "With spin–orbit coupling a gap in r²SCAN+rVV10 is usually too narrow, unless the bands are inverted, so it needn't be nearer the real one than the gap without."], "values": {"refractive_index_at_long_wavelengths": 2.97, "electronic_permittivity": 8.82, "refractive_index_at_589_nm": 3.31, "refractive_index_at_589_nm_by_polarisation": {"along a": 3.13, "along b": 3.08, "along c": 3.69}, "birefringence_at_long_wavelengths": 0.273, "birefringence_at_589_nm": 0.614, "abbe_number": null, "onset_of_direct_absorption_at_1_per_μm_eV": 0.88, "onset_above_band_gap_eV": 0.2, "onset_of_direct_absorption_at_10_per_μm_eV": 1.62, "direct_absorption_at_589_nm_per_μm": 22, "efficiency_of_an_ideal_solar_cell_0.5_μm_thick_by_direct_absorption_percent": 19.6}, "structure": {"cell": {"a": 8.094, "b": 16.752, "c": 7.458}, "sites": [["Cs", "8j", 0.252, 0.3293, 0], ["K", "4a", 0, 0, 0.25], ["Al", "4b", 0.5, 0, 0.25], ["Bi", "8j", 0.1865, 0.5915, 0]], "relaxed_in": "r²SCAN+rVV10", "starting_structure": "a calculated one from the Alexandria database"}, "ground_state": {"method": "r²SCAN+rVV10", "program": "dft", "energy_above_hull_meV_per_atom": 0, "magnetic_order": "none"}, "notes_on_the_results": {"notes": ["Every transition is moved up by 0.15 eV, which without the coupling would make the least direct gap 1.04 eV, as in HSE06. The coupling narrows r²SCAN's least direct gap by 0.28 eV, to 0.61 eV, which the shift makes 0.76 eV. It narrows r²SCAN's band gap by 0.30 eV, and the same change turns the 0.98 eV in HSE06 into 0.68 eV.", "Some polarisation reaches 1 per μm at 0.83 eV, and at 0.96 eV all of them do, a spread of 0.13 eV. By axis, it is first reached at 0.83 eV along a, 0.96 eV along b and 0.90 eV along c.", "Up to 8 eV, the mean ε₂, smoothed by 0.1 eV, has a peak of 11 at 3.3 eV.", "Light of 589 nm lies above the direct gap, so the index there is the real part of a complex one, which we haven't tested and which can change fast with the wavelength. The mean index doesn't rise from 656 nm to 486, where it is 3.32 and 3.15, so it has no Abbe number.", "Sunlight (AM1.5G) offers 61.1 mA/cm² above the band gap of 0.68 eV, of which a film 500 nm thick on a mirror, with no reflection at its front, absorbs 53.3 by direct transitions. With only the radiative loss of a perfect absorber with that gap, a film's efficiency would be 19.6%.", "Without the coupling, by the same functional and shift, absorption would reach 1 per μm at 1.30 eV, which is 0.32 eV above its band gap of 0.98 eV; the spread between polarisations would be 0.16 eV; at 589 nm the absorption would be 17 per μm and the index 3.43; a film's efficiency would be 23.7%.", "HSE06's own gap with the coupling is 0.56 eV, where this spectrum takes 0.68."]}, "run_times": {"this_property": ["r²SCAN single point, 2 runs (12 atoms): 7 s (16 k-points) and 14 s (75 k-points) on 4 vCPUs (Intel Xeon).", "r²SCAN single point with band energies (12 atoms, 48 k-points, bands at 63 k-points): 7 s on 16 vCPUs (AMD EPYC).", "r²SCAN single point with band energies (12 atoms, 48 k-points, bands at 11 k-points): 17 s on 4 vCPUs (Intel Xeon).", "HSE06 single point with band energies (12 atoms, 32 k-points, bands at 7 k-points): 26 s on 32 vCPUs (Intel Xeon).", "r²SCAN+SOC single point with band energies (12 atoms, 32 k-points, with a search for the band edges over many further k-points): 28 s on 16 vCPUs (Intel Xeon).", "r²SCAN+SOC ground state and band symmetries (12 atoms, 4×4×4 k-mesh): 2.2 min on 16 vCPUs (Intel Xeon).", "r²SCAN+SOC single point with independent-particle optics (12 atoms, 135 k-points, 1,080-point k-mesh for the optics, 288 bands): 17 min on 16 vCPUs (Intel Xeon).", "r²SCAN single point with independent-particle optics (12 atoms, 135 k-points, 1,080-point k-mesh for the optics, 144 bands): 76 s on 16 vCPUs (Intel Xeon).", "r²SCAN single point with independent-particle optics (12 atoms, 75 k-points, 144 bands, k·p interpolation between the k-points): 2.6 min on 4 vCPUs (Intel Xeon).", "Together these used 6.0 vCPU-hours."]}}